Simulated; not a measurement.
{"formula": "Ir2In2Ga", "space_group": "Immm", "property": "optical response and colour of a metal", "method": {"name": "r²SCAN", "program": "dft", "known_error": "In our tests on 21 metals, its reflectance near 633 nm missed the measured one by 4 percentage points in the median, but by 19 to 28 in copper, TiN and AuAl₂, and in an earlier test by 38 in VN."}, "notes": ["The spectrum is that of independent particles, without local fields or spin–orbit coupling. The free electrons' damping isn't calculated, but taken as 0.1 eV. The transitions between bands are smeared by 0.1 eV, and their lifetimes, which would smooth peaks and dips, are left out.", "A reflectance is a flat surface's at normal incidence, and the colour is that of its mirror reflection in daylight. They and ε are means over polarisations. The film is free-standing and has that mean ε, and the sunlight is AM1.5G. The sphere is far smaller than the wavelength, and a value for a range is a mean over photon energy.", "The lowest plasmon is taken as the first energy at which ε₁ rises through zero with an ε₂ under 2, or under 5 if that zero is sharp. The strongest peak of energy loss can lie far higher. Over 8 eV ε₁ often grazes zero, so the plasmon can be many eV wide, and another zero could have counted. Its energy hasn't been tested against measurement."], "values": {"unscreened_plasma_energy_of_free_electrons_eV": 4.87, "least_unscreened_plasma_energy_over_polarisations_eV": 4.11, "polarisation_of_plasmon_and_onset": "along a", "lowest_plasmon_eV": 14.67, "interband_onset_eV": null, "reflectance_percent": {"450 nm": 35, "550 nm": 39, "633 nm": 48, "650 nm": 50}, "permittivity_at_633_nm": {"ε1": -3.6, "ε2": 8.6}, "interband_ε2": {"0.5 eV": 94, "0.75 eV": 63, "1 eV": 26, "1.25 eV": 18, "1.5 eV": 14, "2 eV": 8.2, "3 eV": 8.1, "5 eV": 15}, "plasmonic_quality_−ε1/ε2_at_633_nm": 0.42, "colour_CIELAB": {"L*": 70, "a*": 6, "b*": 7, "C*": 9}, "sunlight_absorbed_by_an_opaque_piece_percent": 42, "daylight_through_a_10_nm_film_percent": 47, "width_of_hyperbolic_range_eV": 0.0, "absorption_of_a_small_sphere_in_water_um2_per_um3": {"400 to 700 nm": 21, "700 to 1350 nm": 7.7}, "mean_interband_ε2_from_800_to_2500_nm": 39}, "structure": {"cell": {"a": 3.944, "b": 5.615, "c": 8.069}, "sites": [["Ir", "4g", 0, 0.2655, 0], ["In", "4i", 0, 0, 0.2985], ["Ga", "2b", 0, 0.5, 0.5]], "relaxed_in": "r²SCAN", "starting_structure": "a calculated one from the Alexandria database"}, "ground_state": {"method": "r²SCAN", "program": "dft", "energy_above_hull_meV_per_atom": 0, "magnetic_order": "none"}, "notes_on_the_results": {"notes": ["The free electrons' plasma energy is 4.87 eV (5.9 along a, 4.4 along b and 4.1 along c). The plasmon is given for light polarised along a, where the crystal conducts best. That polarisation's ε₁ first rises through zero at 2.82 eV, but with an ε₂ of 9.3 that is too damped to count as a plasmon. The lowest zero that is sharp, or has little loss, is the plasmon at 14.67 eV.", "Up to 8 eV, the mean ε₂ of the transitions between bands has local peaks of 97 at 0.5 eV and 15 at 5.0 eV. For light polarised along a, the ε₂ of the transitions between bands is already over 1 at 0.3 eV, the lowest energy that is looked at, so no onset is given. A clear window, in which it stays under 1 just above the plasmon, is looked for only where the plasmon lies under 5 eV.", "At 633 nm, by axis, ε is −10 + 10i along a, 1.0 + 6.0i along b and −1.9 + 9.9i along c. Depending on the polarisation, it reflects 68% along a, 30% along b and 46% along c, a contrast of 38 points.", "The absorption of a small sphere of it in water has no strong, clear peak between 0.5 and 5 eV. The sphere's plasmon needs ε₁ near −3.5 and a small ε₂.", "From 1.88 eV to 2.82 eV, ε₁ is negative for one polarisation and positive for another, and that is the widest of several such stretches. But to count as hyperbolic it has to be larger in size than ε₂ in both, and no such range is 0.05 eV wide. Within that stretch it comes nearest at 2.22 eV, where ε is −4.7 + 8.5i along a, 3.0 + 5.4i along b and 0.70 + 9.8i along c."]}, "run_times": {"this_property": ["r²SCAN single point with independent-particle optics (5 atoms, 768 k-points, 37 empty bands, k·p interpolation between the k-points): 13 min on 4 vCPUs (AMD EPYC)."]}}